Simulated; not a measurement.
{"material": "amorphous Nb₀.₉Sr₀.₁O₂.₃₅ on GaN", "family": "amorphous insulators on GaN and silicon carbide", "design": {"channel": "GaN", "host": "Nb", "guest": "Sr", "share": 0.1, "nitrogen": 0}, "what": "one periodic stack of amorphous Nb₀.₉Sr₀.₁O₂.₃₅ and GaN(0001), with two interfaces", "formula": "Ga120Nb28Sr3H18N120O82", "method": "Quenched from the melt with the learned potential PET-MAD, and partly relaxed in r²SCAN with the channel's inner planes held. The barriers use this stack's line-up, HSE06 edges for the channel, and dielectric-dependent PBE0 edges for the vibrating glass. The channel is two mirrored halves, whose backs are capped with hydrogen and face each other across a gap.", "check_against_measurements": {"summary": "Barriers for holes were compared with 18 photoemission values from three groups, mostly of simple oxides on GaN. A change of insulator within one group's values was 0.63 eV off, against 1.03 eV for predicting no change, but among the metal oxides alone it was hardly better than predicting no change. Barriers for electrons failed the same check (1.6 eV off, no better than no change), and oxynitrides, the interface's own dipole and the other properties are unchecked.", "properties": {"barrier for holes": {"bar": "missed, with an error in a change of 0.63 eV, where 0.5 was allowed and predicting no change gives 1.03", "least_change_taken_as_resolved": "0.65 eV"}}, "failed": {"barrier for electrons": "an error in a change of 1.63 eV, against a bar of 0.50 and 1.60 for predicting no change"}}, "known_limit": "Against 12 measured cases on GaN and SiC, ten of this method's conduction edges were within about 0.8 eV, as often high as low. MgO's was about 3 eV too low, and that of an oxide of Al and Ti 1.5 eV too high. So a change in the barrier for electrons between insulators was no better than predicting none.", "caveats": ["By our own rule, a cell is partly crystallised if its cations' strongest Bragg peak is over half a perfect crystal's. Glassy ones have 0.15 to 0.4 of it, and some lie between.", "The hybrid's gaps of these glasses can miss those of real films by about 2 eV either way. Silica's is 9.9 eV against a measured 8.9 (Afanas'ev and Stesmans, 2000), and MgO's barriers on GaN are 2.3 eV for holes and 0.1 for electrons, against a measured 1.2 and 2.8 (Supardan and colleagues, 2019)."], "quench_ps": 13.8, "partly_crystallised": false, "strongest_bragg_peak_of_the_cations": 0.316, "barriers_ev": {"electrons": 0.493, "holes": 1.602}, "r2scan_gap_at_one_k_point_ev": 2.162, "largest_force_left_ev_angstrom": 0.681, "structure_from_learned_potential": {"lattice_angstrom": [[9.567, 5.524, 0.0], [-9.567, 5.524, 0.0], [0.0, 0.0, 50.182]], "sites_fractional": [["Ga", 0.9994, 0.4976, 0.5573], ["Ga", 0.1618, 0.8316, 0.5594], ["Ga", 0.9962, 0.001, 0.5599], ["Ga", 0.161, 0.3306, 0.56], ["Ga", 0.3288, 0.6669, 0.5603], ["Ga", 0.3293, 0.1671, 0.5572], ["Ga", 0.4928, 0.4966, 0.5605], ["Ga", 0.6614, 0.8337, 0.5578], ["Ga", 0.4955, 0.0013, 0.5607], ["Ga", 0.6639, 0.3357, 0.558], ["Ga", 0.8313, 0.6709, 0.5606], ["Ga", 0.8302, 0.166, 0.5577], ["N", 0.165, 0.6679, 0.5456], ["N", 0.3286, 0.9981, 0.5467], ["N", 0.1613, 0.1651, 0.546], ["N", 0.328, 0.4997, 0.5474], ["N", 0.4945, 0.8345, 0.5472], ["N", 0.4973, 0.3354, 0.5456], ["N", 0.66, 0.6632, 0.5473], ["N", 0.8292, 0.9984, 0.5456], ["N", 0.6628, 0.1667, 0.5465], ["N", 0.8327, 0.504, 0.5474], ["N", 0.9975, 0.835, 0.5468], ["N", 0.9979, 0.3308, 0.5453], ["Ga", 0.1672, 0.6674, 0.5073], ["Ga", 0.3327, 0.9992, 0.5077], ["Ga", 0.1653, 0.1663, 0.5074], ["Ga", 0.3325, 0.5, 0.5081], ["Ga", 0.4988, 0.8336, 0.5079], ["Ga", 0.4996, 0.3342, 0.5071], ["Ga", 0.6656, 0.6655, 0.5079], ["Ga", 0.8334, 0.9998, 0.5072], ["Ga", 0.6659, 0.1662, 0.5075], ["Ga", 0.8335, 0.5012, 0.5077], ["Ga", 0.9999, 0.8338, 0.5079], ["Ga", 0.0004, 0.3329, 0.507], ["N", 0.0, 0.5, 0.4946], ["N", 0.1667, 0.8333, 0.4946], ["N", 0.0, 0.0, 0.4946], ["N", 0.1667, 0.3333, 0.4946], ["N", 0.3333, 0.6667, 0.4946], ["N", 0.3333, 0.1667, 0.4946], ["N", 0.5, 0.5, 0.4946], ["N", 0.6667, 0.8333, 0.4946], ["N", 0.5, 0.0, 0.4946], ["N", 0.6667, 0.3333, 0.4946], ["N", 0.8333, 0.6667, 0.4946], ["N", 0.8333, 0.1667, 0.4946], ["Ga", 0.0, 0.5, 0.4556], ["Ga", 0.1667, 0.8333, 0.4556], ["Ga", 0.0, 0.0, 0.4556], ["Ga", 0.1667, 0.3333, 0.4556], ["Ga", 0.3333, 0.6667, 0.4556], ["Ga", 0.3333, 0.1667, 0.4556], ["Ga", 0.5, 0.5, 0.4556], ["Ga", 0.6667, 0.8333, 0.4556], ["Ga", 0.5, 0.0, 0.4556], ["Ga", 0.6667, 0.3333, 0.4556], ["Ga", 0.8333, 0.6667, 0.4556], ["Ga", 0.8333, 0.1667, 0.4556], ["N", 0.1667, 0.6667, 0.4428], ["N", 0.3333, 1.0, 0.4428], ["N", 0.1667, 0.1667, 0.4428], ["N", 0.3333, 0.5, 0.4428], ["N", 0.5, 0.8333, 0.4428], ["N", 0.5, 0.3333, 0.4428], ["N", 0.6667, 0.6667, 0.4428], ["N", 0.8333, 1.0, 0.4428], ["N", 0.6667, 0.1667, 0.4428], ["N", 0.8333, 0.5, 0.4428], ["N", 0.0, 0.8333, 0.4428], ["N", 1.0, 0.3333, 0.4428], ["Ga", 0.1667, 0.6667, 0.4038], ["Ga", 0.3333, 1.0, 0.4038], ["Ga", 0.1667, 0.1667, 0.4038], ["Ga", 0.3333, 0.5, 0.4038], ["Ga", 0.5, 0.8333, 0.4038], ["Ga", 0.5, 0.3333, 0.4038], ["Ga", 0.6667, 0.6667, 0.4038], ["Ga", 0.8333, 1.0, 0.4038], ["Ga", 0.6667, 0.1667, 0.4038], ["Ga", 0.8333, 0.5, 0.4038], ["Ga", 0.0, 0.8333, 0.4038], ["Ga", 1.0, 0.3333, 0.4038], ["N", 0.0, 0.5, 0.3911], ["N", 0.1667, 0.8333, 0.3911], ["N", 0.0, 0.0, 0.3911], ["N", 0.1667, 0.3333, 0.3911], ["N", 0.3333, 0.6667, 0.3911], ["N", 0.3333, 0.1667, 0.3911], ["N", 0.5, 0.5, 0.3911], ["N", 0.6667, 0.8333, 0.3911], ["N", 0.5, 0.0, 0.3911], ["N", 0.6667, 0.3333, 0.3911], ["N", 0.8333, 0.6667, 0.3911], ["N", 0.8333, 0.1667, 0.3911], ["Ga", 0.0, 0.5, 0.3521], ["Ga", 0.1667, 0.8333, 0.3521], ["Ga", 0.0, 0.0, 0.3521], ["Ga", 0.1667, 0.3333, 0.3521], ["Ga", 0.3333, 0.6667, 0.3521], ["Ga", 0.3333, 0.1667, 0.3521], ["Ga", 0.5, 0.5, 0.3521], ["Ga", 0.6667, 0.8333, 0.3521], ["Ga", 0.5, 0.0, 0.3521], ["Ga", 0.6667, 0.3333, 0.3521], ["Ga", 0.8333, 0.6667, 0.3521], ["Ga", 0.8333, 0.1667, 0.3521], ["N", 0.1667, 0.6667, 0.3393], ["N", 0.3333, 1.0, 0.3393], ["N", 0.1667, 0.1667, 0.3393], ["N", 0.3333, 0.5, 0.3393], ["N", 0.5, 0.8333, 0.3393], ["N", 0.5, 0.3333, 0.3393], ["N", 0.6667, 0.6667, 0.3393], ["N", 0.8333, 1.0, 0.3393], ["N", 0.6667, 0.1667, 0.3393], ["N", 0.8333, 0.5, 0.3393], ["N", 0.0, 0.8333, 0.3393], ["N", 1.0, 0.3333, 0.3393], ["H", 0.3333, 1.0, 0.319], ["H", 0.1667, 0.1667, 0.319], ["H", 0.3333, 0.5, 0.319], ["H", 0.5, 0.8333, 0.319], ["H", 0.6667, 0.6667, 0.319], ["H", 0.6667, 0.1667, 0.319], ["H", 0.8333, 0.5, 0.319], ["H", 0.0, 0.8333, 0.319], ["H", 1.0, 0.3333, 0.319], ["Ga", 0.0042, 0.5037, 0.0012], ["Ga", 0.1721, 0.8353, 0.0003], ["Ga", 0.0047, 0.0028, 0.9997], ["Ga", 0.1721, 0.3371, 0.002], ["Ga", 0.3382, 0.6709, 0.001], ["Ga", 0.3367, 0.1672, 0.0004], ["Ga", 0.5039, 0.5013, 0.0009], ["Ga", 0.6698, 0.8368, 0.0018], ["Ga", 0.5013, 0.9999, 0.9996], ["Ga", 0.6755, 0.3388, 0.9986], ["Ga", 0.8386, 0.6688, 0.0002], ["Ga", 0.8366, 0.1692, 0.0005], ["N", 0.1709, 0.669, 0.0136], ["N", 0.3374, 0.0016, 0.0135], ["N", 0.1709, 0.1686, 0.0133], ["N", 0.3383, 0.5037, 0.0131], ["N", 0.5031, 0.8361, 0.0139], ["N", 0.506, 0.3341, 0.0121], ["N", 0.6715, 0.6694, 0.0126], ["N", 0.8379, 0.0027, 0.013], ["N", 0.669, 0.1686, 0.0116], ["N", 0.8372, 0.5028, 0.0136], ["N", 0.0044, 0.8368, 0.0122], ["N", 0.0031, 0.3364, 0.0133], ["Ga", 0.1672, 0.6672, 0.052], ["Ga", 0.334, 1.0, 0.0518], ["Ga", 0.1672, 0.1664, 0.0519], ["Ga", 0.3341, 0.5008, 0.052], ["Ga", 0.5001, 0.834, 0.0522], ["Ga", 0.5011, 0.3329, 0.0513], ["Ga", 0.6676, 0.6671, 0.0517], ["Ga", 0.8344, 0.0006, 0.0518], ["Ga", 0.6667, 0.167, 0.0511], ["Ga", 0.8336, 0.5001, 0.0519], ["Ga", 0.0008, 0.8339, 0.0514], ["Ga", 0.0002, 0.3338, 0.052], ["N", 0.0, 0.5, 0.0645], ["N", 0.1667, 0.8333, 0.0645], ["N", 0.0, 0.0, 0.0645], ["N", 0.1667, 0.3333, 0.0645], ["N", 0.3333, 0.6667, 0.0645], ["N", 0.3333, 0.1667, 0.0645], ["N", 0.5, 0.5, 0.0645], ["N", 0.6667, 0.8333, 0.0645], ["N", 0.5, 0.0, 0.0645], ["N", 0.6667, 0.3333, 0.0645], ["N", 0.8333, 0.6667, 0.0645], ["N", 0.8333, 0.1667, 0.0645], ["Ga", 0.0, 0.5, 0.1035], ["Ga", 0.1667, 0.8333, 0.1035], ["Ga", 0.0, 0.0, 0.1035], ["Ga", 0.1667, 0.3333, 0.1035], ["Ga", 0.3333, 0.6667, 0.1035], ["Ga", 0.3333, 0.1667, 0.1035], ["Ga", 0.5, 0.5, 0.1035], ["Ga", 0.6667, 0.8333, 0.1035], ["Ga", 0.5, 0.0, 0.1035], ["Ga", 0.6667, 0.3333, 0.1035], ["Ga", 0.8333, 0.6667, 0.1035], ["Ga", 0.8333, 0.1667, 0.1035], ["N", 0.1667, 0.6667, 0.1163], ["N", 0.3333, 1.0, 0.1163], ["N", 0.1667, 0.1667, 0.1163], ["N", 0.3333, 0.5, 0.1163], ["N", 0.5, 0.8333, 0.1163], ["N", 0.5, 0.3333, 0.1163], ["N", 0.6667, 0.6667, 0.1163], ["N", 0.8333, 1.0, 0.1163], ["N", 0.6667, 0.1667, 0.1163], ["N", 0.8333, 0.5, 0.1163], ["N", 0.0, 0.8333, 0.1163], ["N", 1.0, 0.3333, 0.1163], ["Ga", 0.1667, 0.6667, 0.1553], ["Ga", 0.3333, 1.0, 0.1553], ["Ga", 0.1667, 0.1667, 0.1553], ["Ga", 0.3333, 0.5, 0.1553], ["Ga", 0.5, 0.8333, 0.1553], ["Ga", 0.5, 0.3333, 0.1553], ["Ga", 0.6667, 0.6667, 0.1553], ["Ga", 0.8333, 1.0, 0.1553], ["Ga", 0.6667, 0.1667, 0.1553], ["Ga", 0.8333, 0.5, 0.1553], ["Ga", 0.0, 0.8333, 0.1553], ["Ga", 1.0, 0.3333, 0.1553], ["N", 0.0, 0.5, 0.168], ["N", 0.1667, 0.8333, 0.168], ["N", 0.0, 0.0, 0.168], ["N", 0.1667, 0.3333, 0.168], ["N", 0.3333, 0.6667, 0.168], ["N", 0.3333, 0.1667, 0.168], ["N", 0.5, 0.5, 0.168], ["N", 0.6667, 0.8333, 0.168], ["N", 0.5, 0.0, 0.168], ["N", 0.6667, 0.3333, 0.168], ["N", 0.8333, 0.6667, 0.168], ["N", 0.8333, 0.1667, 0.168], ["Ga", 0.0, 0.5, 0.207], ["Ga", 0.1667, 0.8333, 0.207], ["Ga", 0.0, 0.0, 0.207], ["Ga", 0.1667, 0.3333, 0.207], ["Ga", 0.3333, 0.6667, 0.207], ["Ga", 0.3333, 0.1667, 0.207], ["Ga", 0.5, 0.5, 0.207], ["Ga", 0.6667, 0.8333, 0.207], ["Ga", 0.5, 0.0, 0.207], ["Ga", 0.6667, 0.3333, 0.207], ["Ga", 0.8333, 0.6667, 0.207], ["Ga", 0.8333, 0.1667, 0.207], ["N", 0.1667, 0.6667, 0.2198], ["N", 0.3333, 1.0, 0.2198], ["N", 0.1667, 0.1667, 0.2198], ["N", 0.3333, 0.5, 0.2198], ["N", 0.5, 0.8333, 0.2198], ["N", 0.5, 0.3333, 0.2198], ["N", 0.6667, 0.6667, 0.2198], ["N", 0.8333, 1.0, 0.2198], ["N", 0.6667, 0.1667, 0.2198], ["N", 0.8333, 0.5, 0.2198], ["N", 0.0, 0.8333, 0.2198], ["N", 1.0, 0.3333, 0.2198], ["H", 0.3333, 1.0, 0.2401], ["H", 0.1667, 0.1667, 0.2401], ["H", 0.3333, 0.5, 0.2401], ["H", 0.5, 0.8333, 0.2401], ["H", 0.6667, 0.6667, 0.2401], ["H", 0.6667, 0.1667, 0.2401], ["H", 0.8333, 0.5, 0.2401], ["H", 0.0, 0.8333, 0.2401], ["H", 1.0, 0.3333, 0.2401], ["O", 0.408, 0.4386, 0.6531], ["O", 0.0265, 0.2305, 0.911], ["Nb", 0.1276, 0.6476, 0.6868], ["Nb", 0.5353, 0.1902, 0.6165], ["O", 0.9291, 0.8532, 0.6812], ["Nb", 0.1755, 0.6528, 0.9403], ["O", 0.1953, 0.762, 0.8314], ["O", 0.3335, 0.3516, 0.8471], ["O", 0.1997, 0.4429, 0.7458], ["O", 0.5924, 0.5808, 0.8511], ["O", 0.3416, 0.6075, 0.8338], ["Nb", 0.1458, 0.6489, 0.6127], ["O", 0.6481, 0.8491, 0.9656], ["O", 0.0308, 0.9535, 0.7273], ["O", 0.9316, 0.5587, 0.6307], ["O", 0.5034, 0.4942, 0.9646], ["O", 0.8944, 0.314, 0.7716], ["O", 0.4151, 0.2232, 0.6383], ["O", 0.7048, 0.9364, 0.7756], ["Nb", 0.7873, 0.2894, 0.8373], ["O", 0.7682, 0.8684, 0.7278], ["O", 0.728, 0.3743, 0.9628], ["O", 0.4267, 0.4053, 0.7987], ["O", 0.3102, 0.6741, 0.5971], ["O", 0.7733, 0.1116, 0.7339], ["Nb", 0.9687, 0.1878, 0.6208], ["O", 0.5635, 0.1013, 0.7734], ["Nb", 0.9162, 0.0681, 0.7269], ["Nb", 0.5571, 0.0658, 0.8928], ["Sr", 0.4456, 0.028, 0.8175], ["O", 0.1909, 0.9776, 0.9149], ["O", 0.3325, 0.8269, 0.9221], ["O", 0.625, 0.2939, 0.8322], ["Nb", 0.3474, 0.5588, 0.7146], ["O", 0.6883, 0.7151, 0.6444], ["O", 0.3393, 0.1842, 0.5936], ["O", 0.1168, 0.2599, 0.8025], ["O", 0.1576, 0.2974, 0.5969], ["Nb", 0.1488, 0.5831, 0.8313], ["Nb", 0.5337, 0.5316, 0.9289], ["O", 0.9421, 0.484, 0.6834], ["O", 0.6295, 0.9729, 0.9141], ["O", 0.173, 0.5164, 0.9195], ["Nb", 0.3296, 0.3159, 0.6177], ["O", 0.186, 0.655, 0.6513], ["Nb", 0.0167, 0.184, 0.9476], ["Nb", 0.803, 0.8473, 0.6148], ["O", 0.9233, 0.278, 0.8637], ["O", 0.1417, 0.7963, 0.5963], ["Nb", 0.0135, 0.3829, 0.8937], ["O", 0.6834, 0.4603, 0.6591], ["Nb", 0.5196, 0.8436, 0.9418], ["O", 0.4893, 0.028, 0.5971], ["O", 0.3317, 0.3769, 0.708], ["O", 0.4082, 0.3911, 0.9101], ["Nb", 0.1945, 0.2989, 0.6805], ["Nb", 0.1081, 0.944, 0.6933], ["Nb", 0.3098, 0.001, 0.9406], ["O", 0.9698, 0.0024, 0.5965], ["Nb", 0.5927, 0.5627, 0.666], ["O", 0.8488, 0.6562, 0.9636], ["Nb", 0.0827, 0.3589, 0.7735], ["O", 0.0059, 0.0253, 0.9628], ["O", 0.4769, 0.1317, 0.9164], ["O", 0.7744, 0.6828, 0.7551], ["O", 0.8296, 0.7163, 0.5963], ["O", 0.4883, 0.9802, 0.9628], ["O", 0.4277, 0.9667, 0.8671], ["O", 0.187, 0.4654, 0.6856], ["O", 0.6721, 0.2246, 0.6419], ["O", 0.2734, 0.0924, 0.8189], ["O", 0.1583, 0.2464, 0.6432], ["Nb", 0.8357, 0.4121, 0.6516], ["O", 0.8807, 0.3943, 0.9129], ["O", 0.9433, 0.3119, 0.6425], ["O", 0.1929, 0.8371, 0.9639], ["O", 0.4884, 0.6365, 0.6902], ["O", 0.7491, 0.1458, 0.8135], ["O", 0.0162, 0.1808, 0.6976], ["O", 0.8508, 0.1773, 0.594], ["O", 0.9952, 0.6997, 0.7134], ["O", 0.6663, 0.8461, 0.595], ["O", 0.6812, 0.2243, 0.875], ["O", 0.2004, 0.8475, 0.6826], ["O", 0.0208, 0.5321, 0.9646], ["O", 0.6967, 0.6023, 0.701], ["Nb", 0.8489, 0.7345, 0.7187], ["Nb", 0.4782, 0.5603, 0.8246], ["O", 0.5953, 0.6886, 0.7979], ["O", 0.8654, 0.018, 0.6388], ["O", 0.1464, 0.5193, 0.7953], ["O", 0.5151, 0.6889, 0.9218], ["O", 0.342, 0.6864, 0.964], ["Nb", 0.2745, 0.2554, 0.8157], ["Nb", 0.652, 0.7551, 0.7621], ["Nb", 0.8424, 0.5232, 0.9402], ["O", 0.8669, 0.1817, 0.9639], ["O", 0.6464, 0.3381, 0.5945], ["O", 0.3237, 0.1368, 0.9643], ["O", 0.4528, 0.4682, 0.5974], ["O", 0.0351, 0.4901, 0.5928], ["O", 0.0092, 0.1578, 0.7566], ["Nb", 0.7313, 0.1217, 0.7715], ["O", 0.9365, 0.4672, 0.8288], ["O", 0.1642, 0.3263, 0.9652], ["O", 0.2176, 0.1266, 0.684], ["Sr", 0.1808, 0.8084, 0.8809], ["O", 0.03, 0.6641, 0.9216], ["Sr", 0.5385, 0.3621, 0.8728], ["O", 0.2575, 0.674, 0.7134], ["O", 0.1181, 0.5493, 0.8697], ["O", 0.4834, 0.6595, 0.745], ["O", 0.7001, 0.5254, 0.9172]]}, "structure_after_r2scan": {"lattice_angstrom": [[9.567, 5.524, 0.0], [-9.567, 5.524, 0.0], [0.0, 0.0, 50.182]], "sites_fractional": [["Ga", 0.0013, 0.4984, 0.5569], ["Ga", 0.1652, 0.8316, 0.5596], ["Ga", 0.9986, 0.0006, 0.5605], ["Ga", 0.1646, 0.3309, 0.5605], ["Ga", 0.332, 0.6664, 0.5587], ["Ga", 0.3314, 0.1667, 0.5575], ["Ga", 0.4951, 0.496, 0.5603], ["Ga", 0.6655, 0.8341, 0.5588], ["Ga", 0.4994, 0.0026, 0.5606], ["Ga", 0.6662, 0.3357, 0.558], ["Ga", 0.8341, 0.6717, 0.561], ["Ga", 0.8339, 0.1666, 0.5579], ["N", 0.1671, 0.6681, 0.5452], ["N", 0.3318, 0.9985, 0.5468], ["N", 0.1633, 0.1653, 0.5463], ["N", 0.3306, 0.4983, 0.547], ["N", 0.4993, 0.8357, 0.5473], ["N", 0.4993, 0.3345, 0.5457], ["N", 0.6627, 0.6637, 0.5476], ["N", 0.832, 0.9986, 0.546], ["N", 0.6667, 0.1678, 0.5465], ["N", 0.8342, 0.5045, 0.5472], ["N", 0.0007, 0.8352, 0.5471], ["N", 0.0015, 0.3319, 0.5455], ["Ga", 0.1672, 0.6676, 0.507], ["Ga", 0.333, 0.9993, 0.5077], ["Ga", 0.1654, 0.1664, 0.5076], ["Ga", 0.3327, 0.4993, 0.5079], ["Ga", 0.5, 0.8341, 0.5079], ["Ga", 0.4998, 0.334, 0.5072], ["Ga", 0.666, 0.6658, 0.5081], ["Ga", 0.8337, 0.9997, 0.5074], ["Ga", 0.6665, 0.1664, 0.5076], ["Ga", 0.8336, 0.5015, 0.5077], ["Ga", 0.0003, 0.8339, 0.508], ["Ga", 0.001, 0.3329, 0.5071], ["N", 0.0, 0.5, 0.4946], ["N", 0.1667, 0.8333, 0.4946], ["N", 0.0, 0.0, 0.4946], ["N", 0.1667, 0.3333, 0.4946], ["N", 0.3333, 0.6667, 0.4946], ["N", 0.3333, 0.1667, 0.4946], ["N", 0.5, 0.5, 0.4946], ["N", 0.6667, 0.8333, 0.4946], ["N", 0.5, 0.0, 0.4946], ["N", 0.6667, 0.3333, 0.4946], ["N", 0.8333, 0.6667, 0.4946], ["N", 0.8333, 0.1667, 0.4946], ["Ga", 0.0, 0.5, 0.4556], ["Ga", 0.1667, 0.8333, 0.4556], ["Ga", 0.0, 0.0, 0.4556], ["Ga", 0.1667, 0.3333, 0.4556], ["Ga", 0.3333, 0.6667, 0.4556], ["Ga", 0.3333, 0.1667, 0.4556], ["Ga", 0.5, 0.5, 0.4556], ["Ga", 0.6667, 0.8333, 0.4556], ["Ga", 0.5, 0.0, 0.4556], ["Ga", 0.6667, 0.3333, 0.4556], ["Ga", 0.8333, 0.6667, 0.4556], ["Ga", 0.8333, 0.1667, 0.4556], ["N", 0.1667, 0.6667, 0.4428], ["N", 0.3333, 1.0, 0.4428], ["N", 0.1667, 0.1667, 0.4428], ["N", 0.3333, 0.5, 0.4428], ["N", 0.5, 0.8333, 0.4428], ["N", 0.5, 0.3333, 0.4428], ["N", 0.6667, 0.6667, 0.4428], ["N", 0.8333, 1.0, 0.4428], ["N", 0.6667, 0.1667, 0.4428], ["N", 0.8333, 0.5, 0.4428], ["N", 0.0, 0.8333, 0.4428], ["N", 1.0, 0.3333, 0.4428], ["Ga", 0.1667, 0.6667, 0.4038], ["Ga", 0.3333, 1.0, 0.4038], ["Ga", 0.1667, 0.1667, 0.4038], ["Ga", 0.3333, 0.5, 0.4038], ["Ga", 0.5, 0.8333, 0.4038], ["Ga", 0.5, 0.3333, 0.4038], ["Ga", 0.6667, 0.6667, 0.4038], ["Ga", 0.8333, 1.0, 0.4038], ["Ga", 0.6667, 0.1667, 0.4038], ["Ga", 0.8333, 0.5, 0.4038], ["Ga", 0.0, 0.8333, 0.4038], ["Ga", 1.0, 0.3333, 0.4038], ["N", 0.0, 0.5, 0.3911], ["N", 0.1667, 0.8333, 0.3911], ["N", 0.0, 0.0, 0.3911], ["N", 0.1667, 0.3333, 0.3911], ["N", 0.3333, 0.6667, 0.3911], ["N", 0.3333, 0.1667, 0.3911], ["N", 0.5, 0.5, 0.3911], ["N", 0.6667, 0.8333, 0.3911], ["N", 0.5, 0.0, 0.3911], ["N", 0.6667, 0.3333, 0.3911], ["N", 0.8333, 0.6667, 0.3911], ["N", 0.8333, 0.1667, 0.3911], ["Ga", 0.0, 0.5, 0.3521], ["Ga", 0.1667, 0.8333, 0.3521], ["Ga", 0.0, 0.0, 0.3521], ["Ga", 0.1667, 0.3333, 0.3521], ["Ga", 0.3333, 0.6667, 0.3521], ["Ga", 0.3333, 0.1667, 0.3521], ["Ga", 0.5, 0.5, 0.3521], ["Ga", 0.6667, 0.8333, 0.3521], ["Ga", 0.5, 0.0, 0.3521], ["Ga", 0.6667, 0.3333, 0.3521], ["Ga", 0.8333, 0.6667, 0.3521], ["Ga", 0.8333, 0.1667, 0.3521], ["N", 0.1667, 0.6667, 0.3393], ["N", 0.3333, 1.0, 0.3393], ["N", 0.1667, 0.1667, 0.3393], ["N", 0.3333, 0.5, 0.3393], ["N", 0.5, 0.8333, 0.3393], ["N", 0.5, 0.3333, 0.3393], ["N", 0.6667, 0.6667, 0.3393], ["N", 0.8333, 1.0, 0.3393], ["N", 0.6667, 0.1667, 0.3393], ["N", 0.8333, 0.5, 0.3393], ["N", 0.0, 0.8333, 0.3393], ["N", 1.0, 0.3333, 0.3393], ["H", 0.3333, 1.0, 0.319], ["H", 0.1667, 0.1667, 0.319], ["H", 0.3333, 0.5, 0.319], ["H", 0.5, 0.8333, 0.319], ["H", 0.6667, 0.6667, 0.319], ["H", 0.6667, 0.1667, 0.319], ["H", 0.8333, 0.5, 0.319], ["H", 0.0, 0.8333, 0.319], ["H", 1.0, 0.3333, 0.319], ["Ga", 0.0015, 0.5028, 0.0011], ["Ga", 0.1704, 0.835, 0.9998], ["Ga", 0.003, 0.0022, 0.9994], ["Ga", 0.17, 0.3361, 0.0016], ["Ga", 0.3352, 0.6694, 0.0009], ["Ga", 0.3354, 0.1663, 0.9994], ["Ga", 0.5013, 0.4996, 0.0008], ["Ga", 0.6678, 0.8352, 0.0014], ["Ga", 0.4993, 0.999, 0.999], ["Ga", 0.673, 0.3376, 0.9987], ["Ga", 0.8362, 0.668, 0.0], ["Ga", 0.8349, 0.1684, 0.0004], ["N", 0.1687, 0.6685, 0.0134], ["N", 0.3358, 0.0008, 0.013], ["N", 0.1701, 0.168, 0.0128], ["N", 0.3361, 0.5029, 0.0131], ["N", 0.5011, 0.8353, 0.0135], ["N", 0.5036, 0.3326, 0.012], ["N", 0.6691, 0.668, 0.0125], ["N", 0.836, 0.0015, 0.0128], ["N", 0.667, 0.1674, 0.0115], ["N", 0.8354, 0.5023, 0.0134], ["N", 0.0029, 0.836, 0.0119], ["N", 0.0013, 0.3358, 0.0132], ["Ga", 0.1669, 0.6672, 0.0519], ["Ga", 0.3339, 0.0001, 0.0515], ["Ga", 0.1673, 0.1664, 0.0516], ["Ga", 0.3337, 0.5007, 0.052], ["Ga", 0.4999, 0.834, 0.0519], ["Ga", 0.5006, 0.3325, 0.0512], ["Ga", 0.6673, 0.6669, 0.0517], ["Ga", 0.8341, 0.0004, 0.0517], ["Ga", 0.6662, 0.1667, 0.0511], ["Ga", 0.8333, 0.5001, 0.0519], ["Ga", 0.0006, 0.8339, 0.0513], ["Ga", 0.0, 0.3338, 0.0519], ["N", 0.0, 0.5, 0.0645], ["N", 0.1667, 0.8333, 0.0645], ["N", 0.0, 0.0, 0.0645], ["N", 0.1667, 0.3333, 0.0645], ["N", 0.3333, 0.6667, 0.0645], ["N", 0.3333, 0.1667, 0.0645], ["N", 0.5, 0.5, 0.0645], ["N", 0.6667, 0.8333, 0.0645], ["N", 0.5, 0.0, 0.0645], ["N", 0.6667, 0.3333, 0.0645], ["N", 0.8333, 0.6667, 0.0645], ["N", 0.8333, 0.1667, 0.0645], ["Ga", 0.0, 0.5, 0.1035], ["Ga", 0.1667, 0.8333, 0.1035], ["Ga", 0.0, 0.0, 0.1035], ["Ga", 0.1667, 0.3333, 0.1035], ["Ga", 0.3333, 0.6667, 0.1035], ["Ga", 0.3333, 0.1667, 0.1035], ["Ga", 0.5, 0.5, 0.1035], ["Ga", 0.6667, 0.8333, 0.1035], ["Ga", 0.5, 0.0, 0.1035], ["Ga", 0.6667, 0.3333, 0.1035], ["Ga", 0.8333, 0.6667, 0.1035], ["Ga", 0.8333, 0.1667, 0.1035], ["N", 0.1667, 0.6667, 0.1163], ["N", 0.3333, 1.0, 0.1163], ["N", 0.1667, 0.1667, 0.1163], ["N", 0.3333, 0.5, 0.1163], ["N", 0.5, 0.8333, 0.1163], ["N", 0.5, 0.3333, 0.1163], ["N", 0.6667, 0.6667, 0.1163], ["N", 0.8333, 1.0, 0.1163], ["N", 0.6667, 0.1667, 0.1163], ["N", 0.8333, 0.5, 0.1163], ["N", 0.0, 0.8333, 0.1163], ["N", 1.0, 0.3333, 0.1163], ["Ga", 0.1667, 0.6667, 0.1553], ["Ga", 0.3333, 1.0, 0.1553], ["Ga", 0.1667, 0.1667, 0.1553], ["Ga", 0.3333, 0.5, 0.1553], ["Ga", 0.5, 0.8333, 0.1553], ["Ga", 0.5, 0.3333, 0.1553], ["Ga", 0.6667, 0.6667, 0.1553], ["Ga", 0.8333, 1.0, 0.1553], ["Ga", 0.6667, 0.1667, 0.1553], ["Ga", 0.8333, 0.5, 0.1553], ["Ga", 0.0, 0.8333, 0.1553], ["Ga", 1.0, 0.3333, 0.1553], ["N", 0.0, 0.5, 0.168], ["N", 0.1667, 0.8333, 0.168], ["N", 0.0, 0.0, 0.168], ["N", 0.1667, 0.3333, 0.168], ["N", 0.3333, 0.6667, 0.168], ["N", 0.3333, 0.1667, 0.168], ["N", 0.5, 0.5, 0.168], ["N", 0.6667, 0.8333, 0.168], ["N", 0.5, 0.0, 0.168], ["N", 0.6667, 0.3333, 0.168], ["N", 0.8333, 0.6667, 0.168], ["N", 0.8333, 0.1667, 0.168], ["Ga", 0.0, 0.5, 0.207], ["Ga", 0.1667, 0.8333, 0.207], ["Ga", 0.0, 0.0, 0.207], ["Ga", 0.1667, 0.3333, 0.207], ["Ga", 0.3333, 0.6667, 0.207], ["Ga", 0.3333, 0.1667, 0.207], ["Ga", 0.5, 0.5, 0.207], ["Ga", 0.6667, 0.8333, 0.207], ["Ga", 0.5, 0.0, 0.207], ["Ga", 0.6667, 0.3333, 0.207], ["Ga", 0.8333, 0.6667, 0.207], ["Ga", 0.8333, 0.1667, 0.207], ["N", 0.1667, 0.6667, 0.2198], ["N", 0.3333, 1.0, 0.2198], ["N", 0.1667, 0.1667, 0.2198], ["N", 0.3333, 0.5, 0.2198], ["N", 0.5, 0.8333, 0.2198], ["N", 0.5, 0.3333, 0.2198], ["N", 0.6667, 0.6667, 0.2198], ["N", 0.8333, 1.0, 0.2198], ["N", 0.6667, 0.1667, 0.2198], ["N", 0.8333, 0.5, 0.2198], ["N", 0.0, 0.8333, 0.2198], ["N", 1.0, 0.3333, 0.2198], ["H", 0.3333, 1.0, 0.2401], ["H", 0.1667, 0.1667, 0.2401], ["H", 0.3333, 0.5, 0.2401], ["H", 0.5, 0.8333, 0.2401], ["H", 0.6667, 0.6667, 0.2401], ["H", 0.6667, 0.1667, 0.2401], ["H", 0.8333, 0.5, 0.2401], ["H", 0.0, 0.8333, 0.2401], ["H", 1.0, 0.3333, 0.2401], ["O", 0.424, 0.4312, 0.653], ["O", 0.0171, 0.2278, 0.9113], ["Nb", 0.1502, 0.6156, 0.6819], ["Nb", 0.552, 0.1907, 0.6175], ["O", 0.9506, 0.8565, 0.6689], ["Nb", 0.1661, 0.6521, 0.9402], ["O", 0.1933, 0.7398, 0.8273], ["O", 0.3451, 0.3313, 0.8461], ["O", 0.1901, 0.4113, 0.7445], ["O", 0.5933, 0.5702, 0.8562], ["O", 0.338, 0.5837, 0.8391], ["Nb", 0.1559, 0.6465, 0.6122], ["O", 0.6433, 0.8381, 0.965], ["O", 0.9882, 0.9319, 0.7228], ["O", 0.9621, 0.5708, 0.6359], ["O", 0.4911, 0.4837, 0.9647], ["O", 0.9, 0.296, 0.7735], ["O", 0.4271, 0.218, 0.6381], ["O", 0.6513, 0.9202, 0.7763], ["Nb", 0.7842, 0.2805, 0.8366], ["O", 0.7448, 0.8499, 0.733], ["O", 0.7194, 0.371, 0.9627], ["O", 0.4546, 0.4075, 0.7996], ["O", 0.3127, 0.6641, 0.5951], ["O", 0.7561, 0.0992, 0.733], ["Nb", 0.9782, 0.1893, 0.621], ["O", 0.5602, 0.119, 0.7702], ["Nb", 0.9007, 0.0544, 0.7263], ["Nb", 0.5266, 0.0228, 0.89], ["Sr", 0.4337, 0.956, 0.8133], ["O", 0.1786, 0.9701, 0.9146], ["O", 0.3229, 0.8227, 0.9212], ["O", 0.6715, 0.3522, 0.8366], ["Nb", 0.3482, 0.5347, 0.7157], ["O", 0.6867, 0.7063, 0.6447], ["O", 0.3378, 0.18, 0.5938], ["O", 0.1443, 0.2325, 0.7985], ["O", 0.1632, 0.3016, 0.5975], ["Nb", 0.1522, 0.563, 0.8311], ["Nb", 0.5181, 0.5205, 0.929], ["O", 0.9559, 0.4733, 0.6862], ["O", 0.6127, 0.9494, 0.9131], ["O", 0.1621, 0.5143, 0.9195], ["Nb", 0.3379, 0.3124, 0.6181], ["O", 0.2237, 0.6301, 0.6481], ["Nb", 0.0115, 0.1818, 0.9477], ["Nb", 0.813, 0.8464, 0.6167], ["O", 0.9124, 0.2728, 0.8648], ["O", 0.1569, 0.7987, 0.5964], ["Nb", 0.0012, 0.3793, 0.8943], ["O", 0.7012, 0.4605, 0.6609], ["Nb", 0.5108, 0.8328, 0.9424], ["O", 0.5029, 0.0311, 0.597], ["O", 0.3404, 0.3573, 0.7077], ["O", 0.396, 0.377, 0.9104], ["Nb", 0.1964, 0.2641, 0.6821], ["Nb", 0.0845, 0.8956, 0.6913], ["Nb", 0.3041, 0.9973, 0.939], ["O", 0.978, 0.0018, 0.5971], ["Nb", 0.6016, 0.5592, 0.6675], ["O", 0.8409, 0.6555, 0.9634], ["Nb", 0.0875, 0.3343, 0.7743], ["O", 0.0044, 0.0238, 0.9625], ["O", 0.4612, 0.114, 0.9118], ["O", 0.7546, 0.6684, 0.7623], ["O", 0.8383, 0.7171, 0.5967], ["O", 0.4846, 0.9756, 0.962], ["O", 0.3972, 0.9174, 0.8649], ["O", 0.1931, 0.4405, 0.6858], ["O", 0.6919, 0.2278, 0.6421], ["O", 0.3217, 0.0884, 0.8155], ["O", 0.1676, 0.2326, 0.6438], ["Nb", 0.8495, 0.4147, 0.654], ["O", 0.8629, 0.3914, 0.9116], ["O", 0.9596, 0.3181, 0.642], ["O", 0.1874, 0.8343, 0.9632], ["O", 0.491, 0.6202, 0.6918], ["O", 0.715, 0.13, 0.8127], ["O", 0.0118, 0.1693, 0.6979], ["O", 0.8617, 0.1799, 0.594], ["O", 0.9918, 0.7203, 0.7172], ["O", 0.6791, 0.8456, 0.5958], ["O", 0.651, 0.1654, 0.8695], ["O", 0.1785, 0.7992, 0.6785], ["O", 0.0121, 0.5297, 0.9644], ["O", 0.7062, 0.6078, 0.703], ["Nb", 0.8327, 0.7255, 0.7274], ["Nb", 0.4784, 0.5415, 0.8297], ["O", 0.5829, 0.6865, 0.8035], ["O", 0.8666, 0.0197, 0.6386], ["O", 0.1705, 0.4953, 0.7961], ["O", 0.4923, 0.673, 0.9219], ["O", 0.3332, 0.6823, 0.9638], ["Nb", 0.3074, 0.2434, 0.8132], ["Nb", 0.6272, 0.7418, 0.7671], ["Nb", 0.8326, 0.5206, 0.9404], ["O", 0.8602, 0.1774, 0.9637], ["O", 0.6516, 0.338, 0.5947], ["O", 0.3249, 0.1346, 0.9632], ["O", 0.4556, 0.4632, 0.5969], ["O", 0.0285, 0.4947, 0.5927], ["O", 0.9896, 0.1298, 0.7567], ["Nb", 0.7173, 0.1185, 0.7701], ["O", 0.9517, 0.439, 0.8248], ["O", 0.158, 0.327, 0.9649], ["O", 0.2046, 0.0939, 0.6882], ["Sr", 0.1526, 0.7914, 0.8792], ["O", 0.0193, 0.6605, 0.9213], ["Sr", 0.5403, 0.3416, 0.8766], ["O", 0.2702, 0.6585, 0.7114], ["O", 0.1033, 0.5419, 0.8696], ["O", 0.4675, 0.6324, 0.7482], ["O", 0.6886, 0.5202, 0.9177]]}, "definitions": "The barrier for holes is the channel's valence edge less the insulator's, and that for electrons is the insulator's conduction edge less the channel's. By our own rule, the glass's valence edge passes over one filled level for every 20 anions, which in oxides usually puts it 0.2 to 0.7 eV under the highest, and with nitrogen can put it further. Its conduction edge passes over up to as many empty levels that are spread over fewer than ten atoms.", "run_times": ["r²SCAN and HSE06 on the channel's crystal (4 atoms): 11 s on 16 vCPUs (Intel Xeon).", "melt, quench and vibrations of the glass with PET-MAD, 6 runs (97 atoms): 1,861 to 2,448 s each on 4 vCPUs (AMD EPYC).", "r²SCAN relaxation of the glass in the DFT code, 6 runs (97 atoms): 264 to 1,268 s each on 16 vCPUs (AMD EPYC, Intel Xeon).", "levels of the glass in the DFT code, once with HSE06 and twice with dielectric-dependent PBE0, 6 runs (97 atoms): 247 to 549 s each on 16 vCPUs (AMD EPYC).", "melt and quench of the insulator on the channel with PET-MAD, 10 runs (281 atoms): 1,310 to 5,133 s each on 16 vCPUs (AMD EPYC).", "r²SCAN relaxation of the stack in the DFT code, 10 runs (371 atoms): 496 to 934 s each on 16 vCPUs (AMD EPYC, Intel Xeon)."]}